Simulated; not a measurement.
{"formula": "Sr2In4Ga3Al", "space_group": "P-4m2", "property": "relaxed structure and formation energy", "method": {"name": "r²SCAN", "program": "dft", "known_error": "On alloys and other crystals with few anions or none in our tests, it missed measured formation enthalpies by 0.05 eV per atom and volumes by 1.5% on average. Its competing phases and elements may have used any of our builds. Put on one zero, their energies agreed within 0.13 meV per atom in nine of ten, but about one magnetic run in fifty ended in another state."}, "notes": ["A learned potential took the relaxation's first steps, and DFT finished it. No distortion of lower symmetry was looked for, except any that an order of spins or orbitals brings, so the crystal may be unstable against one.", "The hull is built from a list of measured and predicted phases of these elements, in the same method. Most of those were relaxed by a learned potential and then loosely by DFT, which in a few left the potential's cell as it was.", "The states at the Fermi level are averaged over about 0.1 eV.", "A label such as In1 counts that element's sites, in the structure's order.", "Our list of phases has no other structure of this formula, so none was compared."], "structure": {"cell": {"a": 4.677, "c": 11.463}, "sites": [["Sr", "2g", 0, 0.5, 0.252], ["In", "1a", 0, 0, 0], ["In", "1b", 0.5, 0.5, 0], ["In", "2g", 0, 0.5, 0.6326], ["Ga", "1c", 0.5, 0.5, 0.5], ["Ga", "2g", 0, 0.5, 0.8636], ["Al", "1d", 0, 0, 0.5]], "relaxed_in": "r²SCAN", "before_relaxation": {"source": "a calculated one from the Alexandria database", "space_group": "P-4m2", "cell": {"a": 4.699, "c": 11.702}, "sites": [["Sr", "2g", 0, 0.5, 0.2515], ["In", "1a", 0, 0, 0], ["In", "1b", 0.5, 0.5, 0], ["In", "2g", 0, 0.5, 0.6327], ["Ga", "1c", 0.5, 0.5, 0.5], ["Ga", "2g", 0, 0.5, 0.8632], ["Al", "1d", 0, 0, 0.5]]}}, "values": {"formation_energy_eV_per_atom": -0.386, "energy_above_hull_meV_per_atom": 46, "cohesive_energy_eV_per_atom": 2.92, "band_gap_eV": 0.0, "states_at_fermi_level_per_eV_per_atom": 0.19, "unenhanced_sommerfeld_coefficient_mJ_per_K2_per_mol_of_atoms": 0.45, "density_g_per_cm3": 5.77, "volume_Å3_per_atom": 25.08, "magnetic_order": "none", "dimensions_of_bonding": 3, "is_polar": false, "nearest_neighbours_Å": {"In–Ga": 2.65, "In–Al": 2.79, "Sr–In": 3.56}, "neighbours": {"Sr": "8 In (4 at 3.56 and 4 at 3.72 Å), 6 Ga (4 at 3.56 and 2 at 3.68 Å) and 2 Al at 3.68 Å", "In1 and In2": "4 Ga at 2.81 Å, 4 In at 3.31 Å and 4 Sr at 3.72 Å [distorted cuboctahedron]", "In3": "3 Ga (1 at 2.65 and 2 at 2.79 Å), 2 Al at 2.79 Å and 4 Sr at 3.56 Å", "Ga1": "4 In at 2.79 Å, 4 Al at 3.31 Å and 4 Sr at 3.68 Å [distorted cuboctahedron]", "Ga2": "5 In (1 at 2.65 and 4 at 2.81 Å) and 4 Sr at 3.56 Å", "Al": "4 In at 2.79 Å, 4 Ga at 3.31 Å and 4 Sr at 3.68 Å [distorted cuboctahedron]"}, "lowest_mixture_of_other_formulas": [{"formula": "SrIn4", "space_group": "I4/mmm", "share_of_atoms": 0.5, "formation_energy_eV_per_atom": -0.407, "structure_is_from": "the Materials Project"}, {"formula": "SrGa4", "space_group": "I4/mmm", "share_of_atoms": 0.25, "formation_energy_eV_per_atom": -0.479, "structure_is_from": "the Materials Project"}, {"formula": "SrGa2Al2", "space_group": "I4/mmm", "share_of_atoms": 0.25, "formation_energy_eV_per_atom": -0.433, "structure_is_from": "the Materials Project"}], "energy_above_that_mixture_meV_per_atom": 46}, "notes_on_the_results": {"notes": ["The formation energy is relative to fcc Sr (ferromagnetic in r²SCAN, unlike the real metal; the moments lower that metal by about 8 meV per Sr atom), tetragonal In, α-Ga and fcc Al.", "No moments survive from a start with parallel spins.", "Its electrons could fill whole bands, but these overlap the next by at least 0.73 eV."]}, "run_times": {"relaxation_and_ground_state": ["The learned potential PET-MAD, first guess at the structure, which DFT may not use (10 atoms): 15 s on 4 vCPUs (AMD EPYC).", "r²SCAN single point, 4 runs (10 atoms): from 12 s (128 k-points, light settings) to 23 s (384 k-points) on 4 vCPUs (AMD EPYC), summing to 65 s.", "r²SCAN relaxation (10 atoms, 144 k-points, 5 steps): 28 s on 4 vCPUs (AMD EPYC).", "r²SCAN relaxation (10 atoms, 384 k-points, 5 steps): 14 s on 16 vCPUs (AMD EPYC).", "r²SCAN single point with band energies (10 atoms, 196 k-points, bands at 101 k-points): 14 s on 16 vCPUs (AMD EPYC).", "Together these used 15 vCPU-minutes."]}}